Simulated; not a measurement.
{"layers_of": "OH", "formula": "HO", "series": "Only the coverage changes.", "face": "HfN(100)", "about": "Part of a network of reactions for the thermal atomic layer deposition of HfN on itself. The slab was cut from the crystal at rev-vdW-DF2's lattice (a = 4.529 Å), and is 6.9 Å thick, with its lowest 50% of atoms held and Hf and N outermost. In rev-vdW-DF2 it had the lowest surface energy of 6 endings with the film's own formula, of 6 low-index faces that aren't polar, each in its smallest cell. In rev-vdW-DF2's tests of this slab with Cl, CO and an adatom, a finer k-mesh than the energies' moved an energy of adsorption by up to 0.02 eV (1.1%), a wider cell (where the site was the same) by 0.01 eV (0.6%), and more held layers by 0.07 eV (3.0%), where the percentages are of those energies' mean size. Its low work function can bring the program's warning of density in the vacuum, but 7.5 Å more vacuum moved the energies of NH₃, NH₂ and Br by at most 0.001 eV (0.1% of their binding). Vibrations are taken on a rigid slab, so by the reduced mass the stretch of a bond to one of its N, other than H's, can be a quarter or more too low.", "method": "Plane-wave PAW DFT in our DFT code. rev-vdW-DF2 made the structures and vibrations, from starts that learned potentials proposed, and r²SCAN+rVV10, optB88-vdW and RPBE are single points on those structures. optB88-vdW is close kin to rev-vdW-DF2, so their agreement shows little. RPBE has no dispersion, so it binds large fragments too weakly, to the slab and to each other. A star marks what is adsorbed. Energies are electronic, with no zero-point energy unless they say so. PET-MAD ran with D3 dispersion. The slab is Hf40N40, with its lowest 40 atoms held, in a cell of 1.03 nm² by 22.5 Å, with a dipole correction. Its k-mesh is 2×2 shifted for structures and 3×3 for energies, which are extrapolated from a Gaussian smearing of 0.2 eV. Each energy had a search for lower electronic states. rev-vdW-DF2's also tested for a magnet, and the other methods have spin only where it found one. Each layer is the lowest that was found with every copy whole and touching the slab, and with no atom of the slab over about 1.8 Å from its site. It has to repeat with the cell, so an order that doesn't fit is missed. Copies may not come within bonding distance, of about 1.25 single bonds, except by metal, Si or B atoms, or as bare P. Nothing here tests a layer against breaking up, or against a compound of the film.", "known_errors": ["Against 9 binding energies of H, O and small molecules on Ru, Rh and Ir, derived from measurements, the mean absolute error was 0.33 eV (29% of the mean size) in rev-vdW-DF2, 0.49 (43%) in r²SCAN+rVV10, 0.33 (29%) in optB88-vdW and 0.29 (25%) in RPBE. In rev-vdW-DF2, all of them were too strong. RPBE's error is mostly that of NH₃ and two alkanes, which it binds too weakly or not at all. In rev-vdW-DF2, 7 differences between them of over 0.2 eV (0.61 on average) were 25% off, and 100% had the right sign. So rev-vdW-DF2 missed our pass mark (0.2 eV and 25%, with differences under 50% off and 85% right in sign). Trends between faces are barely tested. No measured case had a halogen, a precursor or a large ligand, or was on Mo or a compound.", "Against the 7 densest layers seen in vacuum on Ru and Rh, the mean absolute error was 0.10 of a layer (17% of the mean size) in rev-vdW-DF2, 0.14 (23%) in r²SCAN+rVV10, 0.10 (17%) in optB88-vdW and 0.08 (14%) in RPBE. Ours end where one more molecule binds by under 30 kT, partly at assumed temperatures, and Cl's and Br's were 56% and 31% too dense in rev-vdW-DF2, though slow sticking may limit the measured ones. Against 2 measured falls of binding with coverage on Ru, the mean absolute error was 0.18 eV (41% of the mean size) in rev-vdW-DF2, 0.15 (34%) in r²SCAN+rVV10, 0.18 (40%) in optB88-vdW and 0.07 (16%) in RPBE. So rev-vdW-DF2 met our pass mark (20% in the layers, and 0.2 eV and 50% in the falls). No measured case was of a large ligand, or on Mo or a compound.", "For 42 random fragments and faces, a search twice as long from another seed differed by 0.010 eV a copy on average over 216 counts (4% of their mean change with coverage), and 0.24 at worst, where no atom of the slab had moved by over 0.8 Å. Where one had, it was 0.037 eV a copy on average over 69 counts (11% of their mean change with coverage), and 0.23 at worst.", "In 54 random cases with no spin in the narrower cells, VASP's r²SCAN+rVV10 gave the changes in a copy's mean energy with coverage within 0.011 eV of this program's on average (2.4% of their mean size), and 0.05 eV at worst."], "search": "At each count the learned potential PET-MAD began 80 to 96 relaxations, of ordered and random arrangements and of changes to the lowest. Another learned potential also ranked the lowest, with short anneals. DFT relaxed up to 4 of each count, and a lower one may exist.", "reaction": "H2O(g) → OH* + 0.5 H2(g)", "how_to_read": "A further copy's energy is the mean for those added since the row before. Structures have z from the clean slab's highest atom. Distances between copies leave out H. Only the last listed copy vibrates, with everything else still, and it needn't be a typical one.", "clean_face_in_rev-vdW-DF2": {"sides_Å": [[10.13, 0.0], [0.0, 10.13]], "repeats_of_its_smallest_cell": 10, "work_function_eV": 2.87, "highest_atoms_Å": "Hf 6.09 7.09 -2.32; Hf 7.10 4.05 -2.32; Hf 8.11 1.01 -2.32; Hf 3.05 6.08 -2.32; Hf 4.06 3.04 -2.32; Hf 5.07 0.00 -2.32; Hf 0.01 5.06 -2.32; Hf 1.02 2.03 -2.32; Hf 2.03 9.12 -2.32; Hf 9.12 8.10 -2.32; N 7.10 9.12 -2.30; N 8.11 6.08 -2.30; N 9.13 3.04 -2.30; N 4.06 8.10 -2.30; N 5.07 5.06 -2.30; N 6.09 2.03 -2.30; N 1.02 7.09 -2.30; N 2.03 4.05 -2.30; N 3.05 1.01 -2.30; N 0.01 0.00 -2.30; Hf 7.10 9.11 -0.14; Hf 8.11 6.08 -0.14; Hf 9.12 3.04 -0.14; Hf 4.06 8.10 -0.14; Hf 5.07 5.06 -0.14; Hf 6.09 2.02 -0.14; Hf 1.02 7.09 -0.14; Hf 2.03 4.05 -0.14; Hf 3.05 1.01 -0.14; Hf 0.01 0.00 -0.14; N 6.09 7.09 0.00; N 7.10 4.05 0.00; N 8.11 1.01 0.00; N 3.05 6.08 0.00; N 4.06 3.04 0.00; N 5.07 0.00 0.00; N 0.01 5.06 0.00; N 1.02 2.02 0.00; N 2.04 9.11 0.00; N 9.13 8.10 0.00"}, "layers": [{"copies": 1, "per_nm²": 1.0, "each_further_copy_eV": {"rev-vdW-DF2": -1.73, "r²SCAN+rVV10": -1.98, "optB88-vdW": -1.88, "RPBE": -1.5, "range": "0.48 eV, 27% of their mean size (0.25 eV without RPBE)", "signs": "agree"}, "in_rev-vdW-DF2": {"copies_by_their_bonds": {"O to 1 Hf": 1}, "bonds_to_the_slab_Å": {"O–Hf": "1.98"}, "mean_bader_charge_e": -0.68, "work_function_eV": 2.94, "largest_move_of_a_slab_atom_Å": 0.32, "the_last_copy's_wavenumbers_cm-1": "126 129 141 292 558 3793", "structure_Å": "O 8.14 6.06 2.16; H 7.59 6.33 2.90"}}, {"copies": 4, "per_nm²": 3.9, "each_further_copy_eV": {"rev-vdW-DF2": -1.88, "r²SCAN+rVV10": -2.15, "optB88-vdW": -2.03, "RPBE": -1.58, "range": "0.57 eV, 30% of their mean size (0.27 eV without RPBE)", "signs": "agree"}, "mean_of_all_copies_eV": {"rev-vdW-DF2": -1.84, "r²SCAN+rVV10": -2.11, "optB88-vdW": -2.0, "RPBE": -1.56}, "in_rev-vdW-DF2": {"copies_by_their_bonds": {"O to 1 Hf": 4}, "bonds_to_the_slab_Å": {"O–Hf": "1.98"}, "to_the_nearest_other_copy_Å": "3.01 to 3.13", "mean_bader_charge_e": -0.64, "work_function_eV": 3.81, "largest_move_of_a_slab_atom_Å": 0.3, "the_last_copy's_wavenumbers_cm-1": "137 145 452 542 606 3662", "structure_Å": "O 8.09 6.06 2.13; H 7.29 5.79 2.61; O 3.92 7.98 2.13; H 3.05 7.81 2.55; O 5.09 5.21 2.13; H 4.73 6.03 2.53; O 1.02 7.11 2.13; H 0.26 6.84 2.67"}}, {"copies": 6, "per_nm²": 5.8, "each_further_copy_eV": {"rev-vdW-DF2": -1.82, "r²SCAN+rVV10": -2.08, "optB88-vdW": -1.98, "RPBE": -1.49, "range": "0.59 eV, 32% of their mean size (0.26 eV without RPBE)", "signs": "agree"}, "mean_of_all_copies_eV": {"rev-vdW-DF2": -1.83, "r²SCAN+rVV10": -2.1, "optB88-vdW": -1.99, "RPBE": -1.53}, "in_rev-vdW-DF2": {"copies_by_their_bonds": {"O to 1 Hf": 6}, "bonds_to_the_slab_Å": {"O–Hf": "1.96 to 1.98"}, "to_the_nearest_other_copy_Å": "2.97 to 3.10", "mean_bader_charge_e": -0.63, "work_function_eV": 4.03, "largest_move_of_a_slab_atom_Å": 0.32, "the_last_copy's_wavenumbers_cm-1": "139 142 410 520 590 3678", "structure_Å": "O 1.02 7.11 2.12; H 0.21 6.84 2.60; O 7.15 9.11 2.12; H 6.73 9.73 2.74; O 8.19 6.27 2.11; H 7.78 7.02 2.58; O 3.85 8.02 2.12; H 3.00 7.79 2.56; O 6.05 2.12 2.12; H 5.80 2.91 2.64; O 4.96 5.02 2.12; H 4.81 5.80 2.68"}}, {"copies": 8, "per_nm²": 7.8, "each_further_copy_eV": {"rev-vdW-DF2": -1.86, "r²SCAN+rVV10": -2.12, "optB88-vdW": -2.01, "RPBE": -1.5, "range": "0.62 eV, 33% of their mean size (0.26 eV without RPBE)", "signs": "agree"}, "mean_of_all_copies_eV": {"rev-vdW-DF2": -1.84, "r²SCAN+rVV10": -2.1, "optB88-vdW": -2.0, "RPBE": -1.53}, "in_rev-vdW-DF2": {"copies_by_their_bonds": {"O to 1 Hf": 8}, "bonds_to_the_slab_Å": {"O–Hf": "1.93 to 1.97"}, "to_the_nearest_other_copy_Å": "2.92 to 3.17", "mean_bader_charge_e": -0.61, "work_function_eV": 4.2, "largest_move_of_a_slab_atom_Å": 0.31, "the_last_copy's_wavenumbers_cm-1": "128 137 365 431 630 3730", "structure_Å": "O 6.06 2.28 2.10; H 5.68 3.07 2.53; O 0.98 7.34 2.10; H 0.60 8.13 2.53; O 10.22 0.00 2.10; H 9.85 0.67 2.70; O 5.16 5.05 2.11; H 4.78 5.70 2.72; O 3.94 8.06 2.12; H 3.09 7.86 2.55; O 9.01 2.99 2.12; H 8.16 2.80 2.56; O 1.88 3.96 2.09; H 1.17 3.87 2.73; O 6.95 9.03 2.09; H 6.25 8.95 2.75"}}, {"copies": 10, "per_nm²": 9.7, "each_further_copy_eV": {"rev-vdW-DF2": -1.72, "r²SCAN+rVV10": -1.96, "optB88-vdW": -1.89, "RPBE": -1.34, "range": "0.62 eV, 36% of their mean size (0.24 eV without RPBE)", "signs": "agree"}, "mean_of_all_copies_eV": {"rev-vdW-DF2": -1.82, "r²SCAN+rVV10": -2.08, "optB88-vdW": -1.98, "RPBE": -1.49}, "in_rev-vdW-DF2": {"copies_by_their_bonds": {"O to 1 Hf": 10}, "bonds_to_the_slab_Å": {"O–Hf": "1.92 to 1.96"}, "to_the_nearest_other_copy_Å": "2.92 to 3.16", "mean_bader_charge_e": -0.6, "work_function_eV": 4.36, "largest_move_of_a_slab_atom_Å": 0.33, "the_last_copy's_wavenumbers_cm-1": "132 153 387 469 633 3693", "structure_Å": "O 6.08 2.05 2.11; H 5.83 2.81 2.66; O 4.95 4.91 2.11; H 4.09 4.75 2.54; O 3.78 8.12 2.10; H 2.99 7.76 2.56; O 3.02 1.04 2.11; H 3.21 0.30 2.70; O 2.21 3.87 2.10; H 2.33 3.01 2.55; O 1.04 7.09 2.10; H 0.31 6.92 2.72; O 10.05 0.21 2.09; H 9.79 0.93 2.68; O 9.13 3.12 2.10; H 8.91 3.86 2.70; O 8.12 6.12 2.12; H 7.54 6.62 2.72; O 6.97 9.19 2.09; H 6.69 9.90 2.70"}}, {"copies": 11, "per_nm²": 10.7, "mean_of_all_copies_eV": {"rev-vdW-DF2": -1.73, "r²SCAN+rVV10": -2.0, "optB88-vdW": -1.89, "RPBE": -1.36}, "in_rev-vdW-DF2": {"copies_by_their_bonds": {"O to 1 Hf": 6, "O to 2 Hf": 5}, "bonds_to_the_slab_Å": {"O–Hf": "1.96 to 2.32"}, "to_the_nearest_other_copy_Å": "2.59 to 3.15", "mean_bader_charge_e": -0.63, "work_function_eV": 4.26, "largest_move_of_a_slab_atom_Å": 0.9, "the_last_copy_is_bonded": "O to 2 Hf", "the_last_copy's_wavenumbers_cm-1": "230 341 460 605 783 3619", "structure_Å": "O 0.62 8.20 1.81; H -0.18 7.85 2.25; O 2.25 3.97 2.11; H 1.40 3.85 2.60; O 4.06 8.36 2.05; H 4.77 8.74 2.60; O 8.29 6.19 2.08; H 7.67 6.65 2.67; O 9.61 3.69 2.41; H 9.28 4.60 2.58; O 5.04 4.81 2.08; H 4.18 4.71 2.55; O 1.87 0.49 1.89; H 2.21 -0.30 2.35; O 7.14 9.21 2.09; H 7.50 9.96 2.59; O 9.48 1.06 2.00; H 10.12 1.31 2.69; O 7.16 2.41 1.94; H 6.86 3.15 2.50; O 4.53 1.46 1.81; H 4.24 2.17 2.41"}}, {"copies": 12, "per_nm²": 11.7, "mean_of_all_copies_eV": {"rev-vdW-DF2": -1.72, "r²SCAN+rVV10": -1.99, "optB88-vdW": -1.87, "RPBE": -1.32}, "in_rev-vdW-DF2": {"copies_by_their_bonds": {"O to 2 Hf": 8, "O to 1 Hf": 4}, "bonds_to_the_slab_Å": {"O–Hf": "1.98 to 2.33"}, "to_the_nearest_other_copy_Å": "2.58 to 3.01", "mean_bader_charge_e": -0.63, "work_function_eV": 4.0, "largest_move_of_a_slab_atom_Å": 0.67, "the_last_copy_is_bonded": "O to 2 Hf", "the_last_copy's_wavenumbers_cm-1": "263 356 442 628 747 3617", "structure_Å": "O 0.53 8.39 1.88; H -0.24 8.05 2.37; O 2.72 2.94 1.94; H 2.05 2.67 2.60; O 4.01 7.95 2.06; H 4.44 7.17 2.48; O 8.17 6.23 2.06; H 7.73 7.00 2.48; O 10.30 3.59 1.99; H 10.11 4.46 2.39; O 5.13 5.15 2.07; H 5.93 4.96 2.60; O 1.87 0.47 1.99; H 2.06 -0.41 2.39; O 7.04 9.03 2.07; H 6.25 9.21 2.60; O 9.45 1.12 1.94; H 10.13 1.38 2.60; O 7.35 2.64 1.88; H 7.59 1.91 2.49; O 4.83 1.41 1.88; H 4.59 2.14 2.49; O 1.52 5.79 1.88; H 2.29 6.13 2.37"}}], "denser_layers": "With 13 copies PET-MAD's relaxations left no such layer: two copies came within bonding distance (32 starts). DFT didn't try that count. So the last row is where the search ended, and a real layer may saturate before or after it.", "unevenness": "In rev-vdW-DF2 these counts lie above patches of a thinner and a denser layer: 11 (0.34 eV a cell). Either the copies gather into islands, or the denser layer rebuilds the face, or the cell or the search missed a lower arrangement.", "whether_the_methods_agree_on_further_copies": {"margin_eV": 0.05, "on_each_member's_sign": {"agree": 5, "disagree": 0}, "on_each_pair's_order": {"agree": 5, "disagree": 0, "too_close_to_tell": 5}}, "doubts": ["Some of these results are doubtful; see the notes after them."], "notes_on_the_results": {"doubts": ["With 11 in the cell, atoms of the slab move by up to 0.9 Å, which the listed structures don't show. So those energies include a lifting of atoms or a rebuilding of the face, which wasn't searched for itself. They can lie several eV a cell above the lowest, so no further copy's energy is listed between such a row and the next."]}, "run_times": ["a search for a fragment's layers with the learned potential PET-MAD (108 atoms): 2,289 s on 16 vCPUs (AMD EPYC).", "anneals by molecular dynamics, and relaxations with a learned potential, and not DFT, 7 runs (82 to 104 atoms): 33 to 116 s each on one shared H100.", "relaxations with a learned potential, and not DFT, 7 runs (82 to 104 atoms): 1 to 2 s each on one shared H100.", "rev-vdW-DF2 relaxation of a slab in our DFT code, 27 runs (80 to 104 atoms): 41 to 386 s each on 16 vCPUs (AMD EPYC, Intel Xeon).", "rev-vdW-DF2 single point on a slab in our DFT code, with a search for lower electronic states, 9 runs (80 to 104 atoms): 29 to 1,267 s each on 16 vCPUs (AMD EPYC, Intel Xeon).", "r²SCAN+rVV10 single point on a slab in our DFT code, with a search for lower electronic states, 8 runs (80 to 104 atoms): 194 to 1,060 s each on 16 vCPUs (AMD EPYC, Intel Xeon).", "optB88-vdW single point on a slab in our DFT code, with a search for lower electronic states, 8 runs (80 to 104 atoms): 71 to 173 s each on 16 vCPUs (AMD EPYC, Intel Xeon).", "RPBE single point on a slab in our DFT code, with a search for lower electronic states, 8 runs (80 to 104 atoms): 51 to 153 s each on 16 vCPUs (AMD EPYC, Intel Xeon).", "rev-vdW-DF2 force constants of an adsorbate by finite differences in our DFT code, 7 runs (82 to 104 atoms): 225 to 1,208 s each on 16 vCPUs (AMD EPYC, Intel Xeon)."]}